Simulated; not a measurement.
{"formula": "V5Mo4Re", "space_group": "P4/mmm", "property": "orbital make-up of the electronic states", "method": {"name": "r²SCAN, with Löwdin's projections of the states", "program": "our DFT code", "known_error": "In our tests on 61 crystals, our DFT code and VASP agreed within 0.05 eV on a centre and 1 point on a share nine times in ten, but another choice of orbitals often changes a share by 10 to 60% of itself, and typically moves a centre by 0.1 eV, or by 0.3 for an early metal's d and 0.7 for a metal's p."}, "notes": ["Our DFT code projects the states on free atoms' orbitals, made orthogonal by Löwdin's method, and our own script averages over energy, so counts and shares are approximate.", "A shell's centre is the mean energy of the middle 80% of its filled states, over all its element's atoms, and its marks are the means around their 10% and 90% points. Its count includes its share of the bonds, so a formally empty shell has one too.", "Energies are from the Fermi level, and states are counted down to −12 eV, or −17 for V 3d and Mo 4d. A shell may have gaps between its marks, so its centre is a mean and needn't be a level. Weight in a distant band can pull a mark far out, and the centre too.", "Densities of states are of both spins, and are converged to about 5%, except beside narrow peaks and in dips. Those at the Fermi level are averaged over about 0.1 eV, so beside a steep edge they take in its tail.", "The rest of the states lies in shells that aren't named, such as most elements' outer s, or in no orbital, as between the atoms. Most metals' empty p shells aren't projected on, so their neighbours' counts and shares take in part of that weight.", "These states are calculated without spin–orbit coupling, which would split Re 5d."], "structure": {"cell": {"a": 3.047, "c": 15.272}, "sites": [["V", "1a", 0, 0, 0], ["V", "2g", 0, 0, 0.2011], ["V", "2g", 0, 0, 0.4018], ["Mo", "2h", 0.5, 0.5, 0.1005], ["Mo", "2h", 0.5, 0.5, 0.3012], ["Re", "1d", 0.5, 0.5, 0.5]], "relaxed_in": "r²SCAN", "starting_structure": "a calculated one from the Alexandria database"}, "values": {"filled_shells": {"V 3d": {"electrons_per_atom": 3.9, "centre_eV": -1.79, "lower_mark_eV": -3.8, "upper_mark_eV": -0.5}, "Mo 4d": {"electrons_per_atom": 5.4, "centre_eV": -2.22, "lower_mark_eV": -3.9, "upper_mark_eV": -0.6}, "Re 5d": {"electrons_per_atom": 6.0, "centre_eV": -2.85, "lower_mark_eV": -4.6, "upper_mark_eV": -1.0}}, "states_at_the_fermi_level_per_eV_per_atom": 0.54, "mean_states_per_eV_per_atom_in_ranges_from_the_fermi_level": {"−1.5 to 0 eV": 1.27, "−0.3 to 0 eV": 0.68, "0 to 0.3 eV": 0.52, "0 to 1.5 eV": 0.66}, "shares_at_the_fermi_level_percent": {"V 3d": 45, "Mo 4d": 30, "Re 5d": 4, "the rest": 21}, "states_at_the_fermi_level_per_eV_per_atom_of_its_element": {"V 3d": 0.48, "Mo 4d": 0.4, "Re 5d": 0.24}}, "ground_state": {"method": "r²SCAN", "program": "our DFT code", "energy_above_hull_meV_per_atom": 9, "magnetic_order": "none"}, "notes_on_the_results": {"notes": ["Within 1.5 eV of the Fermi level the density of states, per eV and atom and averaged over about 0.1 eV, is highest (1.56) at −0.70 eV. Within 1.5 eV of the Fermi level it is lowest (0.41) at +0.35 eV."]}, "run_times": {"this_property": ["Our DFT code, r²SCAN single point with density of states (10 atoms, 432 k-points, 2,420-point k-mesh for the density of states): 20 s on 16 vCPUs (Intel Xeon)."]}}